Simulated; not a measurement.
{"series": "Responses to fields and strains: Hf0.5Zr0.5O2 with 2n La on cation sites and n anion vacancies, in a cell of 32 formula units, stress-free", "what_changes": "the number n", "about": "These values are gathered from the members' own records, and the series may have further members that aren't given here. A pair of members is compared in the methods that have both. The methods disagree on it if two put it in opposite orders, each by more than any stated margin, and it's otherwise too close to tell if one is within that margin. Signs are counted likewise. A percentage is null where the mean size is within the margin. Agreement between methods doesn't show that they're right.", "quantities": [{"quantity": "the polar phase's mean static permittivity", "methods_and_checks": ["DFT, for one domain at 0 K, from structures that the learned potential PET-MAD proposed. Each functional has its own relaxations. Against measurements, the static permittivity of stress-free cells in r²SCAN+rVV10 had errors of −31 to +145% (8 values) in HfO2 and its alloys and −11 to +27% (6 values) in ZrO2 and its alloys."], "members": [{"member": "n = 0 (Hf16Zr16O64)", "r²SCAN+rVV10": 22.9, "r²SCAN": 23.6, "PBEsol": 24.2, "LDA": 22.7, "HSE06": 22.7}, {"member": "n = 1 (Hf15Zr15La2O63)", "r²SCAN+rVV10": 23.9, "r²SCAN": 24.7, "PBEsol": 25.2, "LDA": 23.7, "HSE06": 23.8}, {"member": "n = 2 (Hf14Zr14La4O62)", "note": "In HSE06 the polar cell lies 29% of the way from the pure phase to the tetragonal phase, so its piezoelectric constants can be far from an undistorted one's.", "r²SCAN+rVV10": 27.1, "r²SCAN": 27.8, "PBEsol": 27.9, "LDA": 27.1, "HSE06": 26.1}, {"member": "n = 3 (Hf13Zr13La6O61)", "note": "In r²SCAN+rVV10, r²SCAN and HSE06 the polar cell lies 25 to 26% of the way from the pure phase to another polar variant or the monoclinic phase, so its piezoelectric constants can be far from an undistorted one's.", "r²SCAN+rVV10": 25.7, "r²SCAN": 26.5, "PBEsol": 26.3, "LDA": 25.0, "HSE06": 25.4}], "agreement": {"margin": 0.3, "all methods": {"on_each_member's_sign": {"agree": 4, "disagree": 0}, "on_each_pair's_order": {"agree": 6, "disagree": 0}}, "r²SCAN against r²SCAN+rVV10": {"on_each_member's_sign": {"agree": 4, "disagree": 0}, "on_each_pair's_order": {"agree": 6, "disagree": 0}, "mean_difference": 0.75, "mean_absolute_difference_as_percent_of_the_mean_size": 3.0, "mean_absolute_difference_in_changes_between_members_as_percent_of_their_mean_size": 2.8}, "PBEsol against r²SCAN+rVV10": {"on_each_member's_sign": {"agree": 4, "disagree": 0}, "on_each_pair's_order": {"agree": 6, "disagree": 0}, "mean_difference": 1.0, "mean_absolute_difference_as_percent_of_the_mean_size": 4.0, "mean_absolute_difference_in_changes_between_members_as_percent_of_their_mean_size": 18.1}, "LDA against r²SCAN+rVV10": {"on_each_member's_sign": {"agree": 4, "disagree": 0}, "on_each_pair's_order": {"agree": 6, "disagree": 0}, "mean_difference": -0.275, "mean_absolute_difference_as_percent_of_the_mean_size": 1.1, "mean_absolute_difference_in_changes_between_members_as_percent_of_their_mean_size": 14.6}, "HSE06 against r²SCAN+rVV10": {"on_each_member's_sign": {"agree": 4, "disagree": 0}, "on_each_pair's_order": {"agree": 6, "disagree": 0}, "mean_difference": -0.4, "mean_absolute_difference_as_percent_of_the_mean_size": 1.6, "mean_absolute_difference_in_changes_between_members_as_percent_of_their_mean_size": 19.4}}}, {"quantity": "the polar phase's e33, in C/m²", "methods_and_checks": ["DFT, for one domain at 0 K, from structures that the learned potential PET-MAD proposed. Each functional has its own relaxations. Signs are for an axis along the polarisation, as counted from the fluorite structure. This quantity wasn't checked against measurements in HfO2 or ZrO2."], "members": [{"member": "n = 0 (Hf16Zr16O64)", "r²SCAN+rVV10": -1.52, "r²SCAN": -1.37, "PBEsol": -1.44, "LDA": -1.61, "HSE06": -1.35}, {"member": "n = 1 (Hf15Zr15La2O63)", "r²SCAN+rVV10": -1.54, "r²SCAN": -1.38, "PBEsol": -1.46, "LDA": -1.66, "HSE06": -1.36}, {"member": "n = 2 (Hf14Zr14La4O62)", "note": "In HSE06 the polar cell lies 29% of the way from the pure phase to the tetragonal phase, so its piezoelectric constants can be far from an undistorted one's.", "r²SCAN": -0.26, "PBEsol": -0.59, "LDA": -0.74, "HSE06": -0.57}, {"member": "n = 3 (Hf13Zr13La6O61)", "note": "In r²SCAN+rVV10, r²SCAN and HSE06 the polar cell lies 25 to 26% of the way from the pure phase to another polar variant or the monoclinic phase, so its piezoelectric constants can be far from an undistorted one's.", "r²SCAN": -0.55, "PBEsol": -0.41, "LDA": -0.38, "HSE06": -0.54}]}, {"quantity": "the polar phase's d33 with its plane clamped, in pm/V", "methods_and_checks": ["DFT, for one domain at 0 K, from structures that the learned potential PET-MAD proposed. Each functional has its own relaxations. Signs are for an axis along the polarisation, as counted from the fluorite structure. This quantity wasn't checked against measurements in HfO2 or ZrO2."], "members": [{"member": "n = 0 (Hf16Zr16O64)", "r²SCAN+rVV10": -3.88, "r²SCAN": -3.48, "PBEsol": -3.82, "LDA": -4.16, "HSE06": -3.32}, {"member": "n = 1 (Hf15Zr15La2O63)", "r²SCAN+rVV10": -4.36, "r²SCAN": -3.9, "PBEsol": -4.28, "LDA": -4.71, "HSE06": -3.69}, {"member": "n = 2 (Hf14Zr14La4O62)", "note": "In HSE06 the polar cell lies 29% of the way from the pure phase to the tetragonal phase, so its piezoelectric constants can be far from an undistorted one's.", "r²SCAN": -0.56, "PBEsol": -1.66, "LDA": -2.02, "HSE06": -1.58}, {"member": "n = 3 (Hf13Zr13La6O61)", "note": "In r²SCAN+rVV10, r²SCAN and HSE06 the polar cell lies 25 to 26% of the way from the pure phase to another polar variant or the monoclinic phase, so its piezoelectric constants can be far from an undistorted one's.", "r²SCAN": -1.74, "PBEsol": -1.21, "LDA": -0.99, "HSE06": -1.61}]}, {"quantity": "the tetragonal phase's mean static permittivity", "methods_and_checks": ["DFT, for one domain at 0 K, from structures that the learned potential PET-MAD proposed. Each functional has its own relaxations. Against measurements, the static permittivity of stress-free cells in r²SCAN+rVV10 had errors of −31 to +145% (8 values) in HfO2 and its alloys and −11 to +27% (6 values) in ZrO2 and its alloys."], "members": [{"member": "n = 0 (Hf16Zr16O64)", "r²SCAN+rVV10": 60.2, "r²SCAN": 77.3, "PBEsol": 63.4, "LDA": 46.2, "HSE06": 62.9}, {"member": "n = 1 (Hf15Zr15La2O63)", "note": "In r²SCAN+rVV10, r²SCAN, PBEsol and HSE06 the tetragonal cell has distorted with the cell's own period, and only 46 to 61% of the Hf and Zr that could have eight bonds keep them. That can halve its permittivity. The other methods are in a less distorted form. The tetragonal phase's atoms moved further after its cell was relaxed, which leaves a stress of 0.4 GPa in r²SCAN+rVV10.", "r²SCAN+rVV10": 47.2, "r²SCAN": 49.9, "PBEsol": 52.3, "LDA": 61.1, "HSE06": 45.2}, {"member": "n = 2 (Hf14Zr14La4O62)", "note": "In every method the tetragonal cell has distorted with the cell's own period, and only 43 to 48% of the Hf and Zr that could have eight bonds keep them. That can halve its permittivity.", "r²SCAN+rVV10": 32.9, "r²SCAN": 39.9, "PBEsol": 36.3, "LDA": 32.9, "HSE06": 40.7}, {"member": "n = 3 (Hf13Zr13La6O61)", "note": "In r²SCAN+rVV10 it's nearer to the cubic phase than to the tetragonal one. In every method the tetragonal cell has distorted with the cell's own period, and only 18 to 31% of the Hf and Zr that could have eight bonds keep them. That can halve its permittivity.", "r²SCAN+rVV10": 29.7, "PBEsol": 30.7, "LDA": 31.5, "HSE06": 29.0}], "agreement": {"margin": 0.5, "all methods": {"on_each_member's_sign": {"agree": 4, "disagree": 0}, "on_each_pair's_order": {"agree": 5, "disagree": 1}}, "PBEsol against r²SCAN+rVV10": {"on_each_member's_sign": {"agree": 4, "disagree": 0}, "on_each_pair's_order": {"agree": 6, "disagree": 0}, "mean_difference": 3.17, "mean_absolute_difference_as_percent_of_the_mean_size": 7.5, "mean_absolute_difference_in_changes_between_members_as_percent_of_their_mean_size": 11.8}, "LDA against r²SCAN+rVV10": {"on_each_member's_sign": {"agree": 4, "disagree": 0}, "on_each_pair's_order": {"agree": 5, "disagree": 1}, "mean_difference": 0.425, "mean_absolute_difference_as_percent_of_the_mean_size": 17.5, "mean_absolute_difference_in_changes_between_members_as_percent_of_their_mean_size": 80.8}, "HSE06 against r²SCAN+rVV10": {"on_each_member's_sign": {"agree": 4, "disagree": 0}, "on_each_pair's_order": {"agree": 6, "disagree": 0}, "mean_difference": 1.95, "mean_absolute_difference_as_percent_of_the_mean_size": 7.8, "mean_absolute_difference_in_changes_between_members_as_percent_of_their_mean_size": 31.0}, "r²SCAN against r²SCAN+rVV10": {"on_each_member's_sign": {"agree": 3, "disagree": 0}, "on_each_pair's_order": {"agree": 3, "disagree": 0}, "mean_difference": 8.93, "mean_absolute_difference_as_percent_of_the_mean_size": 19.1, "mean_absolute_difference_in_changes_between_members_as_percent_of_their_mean_size": 52.7}}}, {"quantity": "the monoclinic phase's mean static permittivity", "methods_and_checks": ["DFT, for one domain at 0 K, from structures that the learned potential PET-MAD proposed. Each functional has its own relaxations. Against measurements, the static permittivity of stress-free cells in r²SCAN+rVV10 had errors of −31 to +145% (8 values) in HfO2 and its alloys and −11 to +27% (6 values) in ZrO2 and its alloys."], "members": [{"member": "n = 0 (Hf16Zr16O64)", "r²SCAN+rVV10": 18.5, "r²SCAN": 18.8, "PBEsol": 19.4, "LDA": 18.5, "HSE06": 18.1}, {"member": "n = 1 (Hf15Zr15La2O63)", "r²SCAN+rVV10": 19.3, "r²SCAN": 19.7, "PBEsol": 20.2, "LDA": 19.1, "HSE06": 19.0}, {"member": "n = 2 (Hf14Zr14La4O62)", "r²SCAN+rVV10": 19.7, "r²SCAN": 20.2, "PBEsol": 20.5, "LDA": 19.4, "HSE06": 19.5}, {"member": "n = 3 (Hf13Zr13La6O61)", "note": "In r²SCAN, PBEsol, LDA and HSE06 the monoclinic cell lies 25 to 28% of the way from the pure phase to the tetragonal phase, so its permittivity can be far from an undistorted one's.", "r²SCAN+rVV10": 20.6, "r²SCAN": 20.8, "PBEsol": 20.9, "LDA": 20.0, "HSE06": 20.3}], "agreement": {"margin": 0.2, "all methods": {"on_each_member's_sign": {"agree": 4, "disagree": 0}, "on_each_pair's_order": {"agree": 6, "disagree": 0}}, "r²SCAN against r²SCAN+rVV10": {"on_each_member's_sign": {"agree": 4, "disagree": 0}, "on_each_pair's_order": {"agree": 6, "disagree": 0}, "mean_difference": 0.35, "mean_absolute_difference_as_percent_of_the_mean_size": 1.8, "mean_absolute_difference_in_changes_between_members_as_percent_of_their_mean_size": 14.9}, "PBEsol against r²SCAN+rVV10": {"on_each_member's_sign": {"agree": 4, "disagree": 0}, "on_each_pair's_order": {"agree": 6, "disagree": 0}, "mean_difference": 0.725, "mean_absolute_difference_as_percent_of_the_mean_size": 3.7, "mean_absolute_difference_in_changes_between_members_as_percent_of_their_mean_size": 28.4}, "LDA against r²SCAN+rVV10": {"on_each_member's_sign": {"agree": 4, "disagree": 0}, "on_each_pair's_order": {"agree": 6, "disagree": 0}, "mean_difference": -0.275, "mean_absolute_difference_as_percent_of_the_mean_size": 1.4, "mean_absolute_difference_in_changes_between_members_as_percent_of_their_mean_size": 28.4}, "HSE06 against r²SCAN+rVV10": {"on_each_member's_sign": {"agree": 4, "disagree": 0}, "on_each_pair's_order": {"agree": 6, "disagree": 0}, "mean_difference": -0.3, "mean_absolute_difference_as_percent_of_the_mean_size": 1.5, "mean_absolute_difference_in_changes_between_members_as_percent_of_their_mean_size": 9.0}}}]}